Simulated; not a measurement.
{"formula": "Pu2F5", "space_group": "Ibam", "property": "Bader charges", "method": {"name": "r²SCAN+U (U = 1 eV on Pu), with Bader's analysis of the density", "program": "our DFT code", "known_error": "In our tests on over 100 crystals, our DFT code's and VASP's mean charges of an element differed by 0.01 e in the median, and by about 0.3 e at most, in perchlorates, where our DFT code's match a calculation with all the electrons."}, "notes": ["A Bader charge is not an oxidation state: in a salt it's usually smaller, and in an alloy it also counts how the atoms share the space.", "Our own script averages the atoms' charges, and gives any maximum of the density on a bond between two like atoms of a non-metal or metalloid to those atoms.", "Electrons between the atoms, as in an electride, count as an atom's unless the density has a maximum there.", "The values leave out spin–orbit coupling.", "The remaining notes are on the crystal's structure and ground state.", "The ground state's moments on plutonium are the spins alone, without the orbital moments that spin–orbit coupling brings. The real moments on plutonium, and their order, may be quite different, and in many such metals they vanish.", "r²SCAN+U can choose the wrong magnetic order, or give one to a crystal that really has none."], "caution": "The crystal's structure or ground state is in some doubt; see the notes after the results.", "structure": {"cell": {"a": 6.077, "b": 12.036, "c": 5.258}, "sites": [["Pu", "8j", 0.2431, 0.3778, 0], ["F", "4a", 0, 0, 0.25], ["F", "8g", 0, 0.2405, 0.25], ["F", "8j", 0.1516, 0.5792, 0]], "relaxed_in": "r²SCAN+U (U = 1 eV on Pu)", "starting_structure": "a calculated one from the Alexandria database"}, "values": {"mean_charges_e": {"Pu": 2.04, "F": -0.82}, "mean_basin_volumes_Å3": {"Pu": 18.3, "F": 11.9}}, "ground_state": {"method": "r²SCAN+U", "program": "our DFT code", "energy_above_hull_meV_per_atom": 16, "magnetic_order": "antiferromagnetic", "kind_of_order_is_decided_in_this_method": false}, "notes_on_the_results": {"notes": ["The remaining notes are on the crystal's structure and ground state.", "The lowest calculated mixture of competing phases rests on the fitted energy of Pu, with which that metal's compounds can be off by 1 eV for each of its atoms. Alloys and other metal-rich compounds of Pu are left out in r²SCAN+U, and one of them might lower the mixture.", "The magnetic order is undecided, since the lowest states are too close to rank with confidence.", "The crystal comes out as a metal with its U, which suits insulators: a U favours moments, and an order of charges or orbitals that would open a gap can be missed."]}, "run_times": {"this_property": ["Our DFT code, r²SCAN+U single point with Bader charges (14 atoms, 480 k-points, spin-polarised): 1.9 min on 16 vCPUs (Intel Xeon)."]}}